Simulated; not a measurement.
{"formula": "KMgIrCl6", "space_group": "P-31c", "property": "lattice thermal conductivity", "of": {"temperature_K": 300}, "method": {"name": "the phonons' Boltzmann equation with three-phonon, four-phonon and isotope scattering, and wave-like tunnelling between branches, on forces from r²SCAN+rVV10", "program": "The DFT code, phono3py 4.13 and FourPhonon 1.3, with our own scripts for the force constants", "known_error": "In our test of r²SCAN near 300 K on 44 crystals that are bonded in three dimensions, it lay typically 13% above single crystals' measured values and 50% above polycrystals', and one in ten was off by a factor of 2."}, "notes": ["The crystal is taken as perfectly ordered, and any mixing of its elements on one kind of site, as in a solid solution, would usually lower the conductivity, and greatly if their masses differ widely.", "The conductivity is a mean over directions, for the perfect lattice as it is at 0 K, whether or not that survives to this temperature.", "The force constants were fitted to the forces in 78 randomly displaced supercells, with Born charges found by perturbation theory with r²SCAN.", "The strongest bonds set the cubic forces' share, which says little of a loosely held atom.", "The carriers' medians are weighted by the heat that each mode carries, and that of the free path needn't be the product of the other two. These medians follow whichever modes still carry the heat, so more scattering can raise them.", "The carriers' speed along a direction is only its part that way, and the figures that name no direction are of the mean.", "Branches are counted from the lowest at each wavevector.", "The phonons' mesh has 405 wavevectors, and a listed mode's share of the heat is that of all its equivalent wavevectors together. The modes nearest Γ also stand for the longer waves that the mesh misses, so their shares, and those of the lowest frequencies, depend on the mesh.", "Tunnelling between branches is in the conductivity, and is left out of the shares of the heat and of the medians.", "Wavevectors q are in the reciprocal axes of the conventional cell.", "The values leave out spin–orbit coupling.", "The remaining notes are on the crystal's structure and ground state.", "In our tests on compounds of Rh, Ir, Pd, Pt or Au with oxygen or a halogen, the gap in r²SCAN+rVV10 was typically 30 to 50% narrower than HSE06's, which may itself be too wide.", "With spin–orbit coupling a gap in r²SCAN+rVV10 is usually too narrow, so it needn't be nearer the real one than the gap without."], "values": {"conductivity_W_per_m_K": 1.2, "conductivity_by_axis_W_per_m_K": {"a": 1.5, "b": 1.5, "c": 0.57}, "isotopically_pure_conductivity_W_per_m_K": 1.2, "conductivity_in_100_nm_grains_W_per_m_K": 0.99, "conductivity_by_axis_within_one_100_nm_grain_W_per_m_K": {"a": 1.2, "b": 1.2, "c": 0.49}, "frequency_below_which_heat_is_carried_in_100_nm_grains_cm-1": {"50%": 39, "90%": 108}, "percent_of_heat_by_the_lowest_three_branches_in_100_nm_grains": 43, "lattice_thermal_diffusivity_mm2_per_s": 0.82, "isochoric_heat_capacity_MJ_per_m3_K": 1.47, "heat_carriers": {"median_free_path_nm": 13, "median_speed_km_per_s": 1.9, "median_lifetime_ps": 6.3, "percent_of_heat_capacity_that_carries_half_the_heat": 1.2}, "heat_carriers_along_the_best_direction": {"median_speed_km_per_s": 1.6, "median_lifetime_ps": 6.4, "percent_of_heat_capacity_that_carries_half_the_heat": 0.61}, "heat_carriers_along_the_worst_direction": {"median_speed_km_per_s": 0.93, "median_lifetime_ps": 6.0, "percent_of_heat_capacity_that_carries_half_the_heat": 0.88}, "frequency_below_which_heat_is_carried_cm-1": {"50%": 34, "90%": 91}, "percent_of_heat_by_frequency_cm-1": {"0 to 20": 17, "20 to 40": 42, "40 to 60": 21, "60 to 80": 8, "80 to 100": 3, "100 to 120": 2, "120 to 140": 2, "over 140": 4}, "percent_of_heat_by_branch": {"1": 10, "2": 17, "3": 23, "4": 10, "5": 12, "6": 12, "7 to 54": 16}, "modes_that_carry_the_most_heat": [{"branch": 3, "at": "q = (1/9, 0, 0)", "equivalent_wavevectors": 6, "frequency_cm-1": 27, "speed_km_per_s": 3.8, "lifetime_ps": 32, "percent_of_heat": 11.7}, {"branch": 2, "at": "q = (1/9, 0, 1/5)", "equivalent_wavevectors": 12, "frequency_cm-1": 16, "speed_km_per_s": 2.3, "lifetime_ps": 25, "percent_of_heat": 5.4}, {"branch": 4, "at": "q = (1/9, 0, 1/5)", "equivalent_wavevectors": 12, "frequency_cm-1": 29, "speed_km_per_s": 3.3, "lifetime_ps": 11, "percent_of_heat": 5.2}, {"branch": 2, "at": "q = (1/9, 0, 0)", "equivalent_wavevectors": 6, "frequency_cm-1": 16, "speed_km_per_s": 2.3, "lifetime_ps": 28, "percent_of_heat": 3.8}, {"branch": 1, "at": "q = (1/9, 0, 1/5)", "equivalent_wavevectors": 12, "frequency_cm-1": 13, "speed_km_per_s": 1.5, "lifetime_ps": 24, "percent_of_heat": 2.1}, {"branch": 6, "at": "q = (1/9, 1/9, 0)", "equivalent_wavevectors": 6, "frequency_cm-1": 45, "speed_km_per_s": 3.5, "lifetime_ps": 8.0, "percent_of_heat": 1.7}, {"branch": 6, "at": "q = (2/9, 0, 1/5)", "equivalent_wavevectors": 12, "frequency_cm-1": 51, "speed_km_per_s": 3.0, "lifetime_ps": 6.0, "percent_of_heat": 1.6}, {"branch": 5, "at": "q = (1/9, 1/9, 1/5)", "equivalent_wavevectors": 6, "frequency_cm-1": 42, "speed_km_per_s": 3.1, "lifetime_ps": 10.0, "percent_of_heat": 1.6}], "heat_capacity_weighted_anharmonic_linewidth_percent_of_frequency": 3.3, "cubic_forces_at_classical_thermal_displacements_percent_of_harmonic": 19, "four_phonon_percent_of_heat_carrying_phonons_scattering": 12, "tunnelling_percent_of_conductivity": 15}, "structure": {"cell": {"a": 6.256, "c": 13.751}, "sites": [["K", "2b", 0, 0, 0], ["Mg", "2c", "1/3", "2/3", 0.25], ["Ir", "2d", "2/3", "1/3", 0.25], ["Cl", "12i", 0.0166, 0.37, 0.651]], "relaxed_in": "r²SCAN+rVV10", "starting_structure": "a calculated one from the Alexandria database"}, "ground_state": {"method": "r²SCAN+rVV10", "program": "dft", "energy_above_hull_meV_per_atom": 26, "magnetic_order": "none"}, "notes_on_the_results": {"notes": ["The conductivity would be 12% higher without four-phonon scattering, and unchanged in the relaxation-time approximation.", "Our own correction for the longest sound waves, which phono3py's mesh samples poorly, gives 12% of the conductivity.", "The grains' walls are taken to scatter every phonon. The conductivity in grains includes 0.19 W/(m K) of tunnelling, which was calculated again with the walls' scattering added to the modes' widths. The values by axis within one grain include tunnelling.", "Tunnelling isn't calculated again for the mean values without four-phonon scattering and with one isotope of each element, but is held at 0.19 W/(m K).", "By the fitted force constants, the lowest optical mode at Γ is 29 cm⁻¹, moving the atoms mostly perpendicular to c, with 49% of its kinetic energy on Cl and 45% on Ir; and the lowest mode of the waves that double the cell, at A, is 20 cm⁻¹, moving the atoms mostly perpendicular to c, with 47% of its kinetic energy on Cl and 43% on Ir. Under 40 cm⁻¹ the fit can be off by tens of cm⁻¹, and can hide a weak instability. A mode can be low because its atoms are heavy, so these shares needn't show which atom is held most loosely.", "A separate calculation of its harmonic spectrum, by frozen waves, found no imaginary mode at its own wavevectors."]}, "run_times": {"this_property": ["Drawing of randomly displaced supercells: 1 s on 4 vCPUs (Intel Xeon).", "r²SCAN+rVV10 single point, 68 runs: from 6 s (90 atoms, 2 k-points) to 37 s (90 atoms, 4 k-points) on 16 vCPUs, summing to 18 min.", "r²SCAN+rVV10 single point, 14 runs (54 atoms, 2 k-points): 24 to 34 s each on 4 vCPUs (Intel Xeon), summing to 6.6 min.", "r²SCAN DFPT permittivity and Born charges with their ground state (18 atoms, 48 k-points, further k-points of its own for the field's response): 28 s on 16 vCPUs (Intel Xeon).", "phono3py and FourPhonon, phonon Boltzmann transport with three-phonon scattering and randomly sampled four-phonon processes, after a fit of force constants to given forces (18 atoms, 405 three-phonon q-points): 3.9 min on 16 vCPUs (Intel Xeon).", "Together these used 6.4 vCPU-hours."]}}